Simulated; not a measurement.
{"formula": "CrCoRu", "space_group": "P2_1/m", "property": "plasma frequency and Fermi velocity", "method": {"name": "r²SCAN", "program": "The DFT code and BoltzTraP2 26.3.1", "known_error": "In our tests on 28 metals, its plasma frequencies missed the measured ones by 13% in the median and were mostly too high, most of all in the magnets Fe and FeSn, at 1.7 and 2.6 times the measured."}, "notes": ["BoltzTraP2 interpolated the bands from 1936 irreducible k-points. The sums over the Fermi surface are at 300 K, without spin–orbit coupling. The plasma frequency is Drude's, unscreened. All electrons are taken to have one mean free path λ, which isn't calculated. Correlations that make electrons heavier are left out.", "These are the figures of the magnetic order that is given, and can change much with that order.", "The remaining notes are on the crystal's structure and ground state.", "r²SCAN puts the magnetic metals Cr, Fe and Co too low in energy beside many of their compounds, so one that has been made can seem unstable, most of all where that element is among its competing phases.", "r²SCAN can give a metal moments that are too large, or that the real one lacks, and can choose the wrong order."], "caution": "The crystal's structure or ground state is in some doubt; see the notes after the results.", "values": {"plasma_frequency_eV": 4.34, "rms_fermi_velocity_1e5_m_per_s": 3.37, "resistivity_times_mean_free_path_1e-16_ohm_m2": 9.44, "lowest_plasma_frequency_eV": 3.82, "highest_plasma_frequency_eV": 5.12, "resistivity_times_mean_free_path_along_best_axis_1e-16_ohm_m2": 7.1, "resistivity_times_mean_free_path_along_worst_axis_1e-16_ohm_m2": 11.7, "spin_polarisation_of_current_percent": 18}, "structure": {"cell": {"a": 4.54, "b": 4.188, "c": 4.513, "beta": 119.61}, "sites": [["Cr", "2e", 0.176, 0.25, 0.1748], ["Co", "2e", 0.4978, 0.25, 0.8428], ["Ru", "2e", 0.8182, 0.25, 0.4953]], "relaxed_in": "r²SCAN", "starting_structure": "a calculated one from the Alexandria database"}, "ground_state": {"method": "r²SCAN", "program": "dft", "energy_above_hull_meV_per_atom": 181, "magnetic_order": "ferrimagnetic"}, "notes_on_the_results": {"notes": ["The plasma frequency is 5.12 eV along b, 3.96 at 6° from [101] and 3.82 at 6° from [10−1], with a root mean square of 4.34.", "The resistivity times λ is 7.10 × 10⁻¹⁶ Ω m² along b, 10.9 at 3° from [101] and 11.7 at 3° from [10−1], with a harmonic mean of 9.44.", "The mean plasma frequency is 3.33 eV for the majority spin and 2.79 eV for the minority spin, which add in squares. In these sums the two spins have 0.52 and 0.27 states per eV and atom, with root-mean-square velocities of 3.19 and 3.69 × 10⁵ m/s. With one relaxation time, the current's spin polarisation is 18%, in favour of the majority spin.", "The remaining notes are on the crystal's structure and ground state.", "The ground state leaves out spin–orbit coupling, which is strong on Ru, and can change or remove the moments, and with them the order and any gap."]}, "run_times": {"this_property": ["r²SCAN single point with band energies, 7 runs (6 atoms, 1,152 k-points, spin-polarised): from 21 s (bands at 645 k-points) to 31 s (bands at 732 k-points) on 16 vCPUs (AMD EPYC), summing to 3.0 min.", "BoltzTraP2, band interpolation and Boltzmann transport, 3 runs (6 atoms): from 5 s (11 bands, 286 irreducible k-points) to 23 s (12 bands, 1,936 irreducible k-points) on 4 vCPUs (AMD EPYC), summing to 36 s.", "Together these used 50 vCPU-minutes."]}}